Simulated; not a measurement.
{"series": "Loss of OMe from M(NMe2)3(OMe) as a radical, in the gas", "what_changes": "the central atom, M", "about": "These values are gathered from the members' own records, and the series may have further members that aren't given here. A pair of members is compared in the methods that have both. The methods disagree on it if two put it in opposite orders, each by more than any stated margin, and it's otherwise too close to tell if one is within that margin. Signs are counted likewise. A percentage is null where the mean size is within the margin. Agreement between methods doesn't show that they're right.", "quantities": [{"quantity": "the reaction's enthalpy at 298 K, in kJ/mol", "methods_and_checks": [{"for": ["Ti(NMe2)3(OMe)", "Zr(NMe2)3(OMe)", "Hf(NMe2)3(OMe)"], "about": "Single points, in Gaussian bases, on PBE0-D3(BJ) structures, with shared vibrational and spin–orbit terms. CCSD(T) is in a triple-zeta basis, with MP2's correction to quadruple zeta. A member may never have been made. The check that follows covers only the members that are marked as within it. On 30 measured transition metals' bond enthalpies (nearly all to F, Cl or methyl, and none of them to Zr or Hf), ωB97M-V is off by a mean of 18 kJ/mol (4.8%), and passes the marks that were set beforehand."}, {"for": ["Si(NMe2)3(OMe)"], "about": "Single points, in Gaussian bases, on PBE0-D3(BJ) structures, with shared vibrational and spin–orbit terms. CCSD(T) is in a triple-zeta basis, with MP2's correction to quadruple zeta. A member may never have been made. The check that follows covers only the members that are marked as within it. On 36 measured main-group bond enthalpies (nearly all to H, halogens or alkyls, and none of them to Ga or In), ωB97M-V is off by a mean of 10 kJ/mol (3.1%), and passes the marks that were set beforehand."}], "members": [{"member": "Ti(NMe2)3(OMe)", "note": "ωB97M-V's reaction energy is 36 kJ/mol below CCSD(T)'s 469 (both electronic), so the main value is unsure.", "ωB97M-V": 418.2, "PBE0-D3(BJ)": 414.5, "r²SCAN-D4": 430.8, "ωB97M(2)": 444.8, "CCSD(T)": 454.1}, {"member": "Zr(NMe2)3(OMe)", "ωB97M-V": 479.6, "PBE0-D3(BJ)": 456.9, "r²SCAN-D4": 453.1, "ωB97M(2)": 482.6, "CCSD(T)": 483.9}, {"member": "Hf(NMe2)3(OMe)", "ωB97M-V": 503.1, "PBE0-D3(BJ)": 478.7, "r²SCAN-D4": 476.3, "ωB97M(2)": 506.1, "CCSD(T)": 512.8}, {"member": "Si(NMe2)3(OMe)", "ωB97M-V": 509.4, "PBE0-D3(BJ)": 473.2, "r²SCAN-D4": 466.4, "ωB97M(2)": 508.6, "CCSD(T)": 511.5}], "agreement": {"margin": 4.0, "all methods": {"on_each_member's_sign": {"agree": 4, "disagree": 0}, "on_each_pair's_order": {"agree": 5, "disagree": 1}}, "PBE0-D3(BJ) against ωB97M-V": {"on_each_member's_sign": {"agree": 4, "disagree": 0}, "on_each_pair's_order": {"agree": 5, "disagree": 1}, "mean_difference": -21.8, "mean_absolute_difference_as_percent_of_the_mean_size": 4.6, "mean_absolute_difference_in_changes_between_members_as_percent_of_their_mean_size": 33.4}, "r²SCAN-D4 against ωB97M-V": {"on_each_member's_sign": {"agree": 4, "disagree": 0}, "on_each_pair's_order": {"agree": 5, "disagree": 1}, "mean_difference": -20.9, "mean_absolute_difference_as_percent_of_the_mean_size": 5.7, "mean_absolute_difference_in_changes_between_members_as_percent_of_their_mean_size": 56.2}, "ωB97M(2) against ωB97M-V": {"on_each_member's_sign": {"agree": 4, "disagree": 0}, "on_each_pair's_order": {"agree": 5, "disagree": 0, "too_close_to_tell": 1}, "mean_difference": 7.95, "mean_absolute_difference_as_percent_of_the_mean_size": 1.7, "mean_absolute_difference_in_changes_between_members_as_percent_of_their_mean_size": 27.7}, "CCSD(T) against ωB97M-V": {"on_each_member's_sign": {"agree": 4, "disagree": 0}, "on_each_pair's_order": {"agree": 5, "disagree": 0, "too_close_to_tell": 1}, "mean_difference": 13.0, "mean_absolute_difference_as_percent_of_the_mean_size": 2.7, "mean_absolute_difference_in_changes_between_members_as_percent_of_their_mean_size": 35.9}}}, {"quantity": "the length of the bond that breaks, in Å", "methods_and_checks": ["Relaxed in PBE0-D3(BJ), in the DFT code. On 33 measured gas-phase bond lengths, PBE0-D3(BJ) is off by a mean of 0.009 Å (0.5%), and passes the marks that were set beforehand."], "members": [{"member": "Ti(NMe2)3(OMe)", "PBE0-D3(BJ)": 1.806}, {"member": "Zr(NMe2)3(OMe)", "PBE0-D3(BJ)": 1.944}, {"member": "Hf(NMe2)3(OMe)", "PBE0-D3(BJ)": 1.928}, {"member": "Si(NMe2)3(OMe)", "PBE0-D3(BJ)": 1.649}]}]}